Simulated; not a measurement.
{"formula": "Ni2Pd5Cu", "space_group": "I4/mmm", "property": "magnetic moments under pressure", "method": {"name": "r²SCAN, from cells of slightly less and more volume with the shape and atoms relaxed, at 0 K", "program": "dft", "known_error": "In our tests of r²SCAN on three strongly magnetic metals, the net moment's fall with pressure was within 12% of the measured one in two of them, but three times too small in YFe₂, and in 29 crystals whose d ln m/d ln V was 1 or more, another meta-GGA found no magnetic order in half, and typically differed by a factor of two in the rest."}, "notes": ["The remaining notes are on the crystal's structure and ground state.", "r²SCAN can give a metal moments that are too large, or that the real one lacks, and can choose the wrong order."], "caution": "Some of these results are doubtful; see the notes after them.", "values": {"log_moment_slope_with_log_volume": null, "hydrostatic_bulk_modulus_GPa": null}, "structure": {"cell": {"a": 6.244, "c": 5.653}, "sites": [["Ni", "4c", 0, 0.5, 0], ["Pd", "2a", 0, 0, 0], ["Pd", "8f", 0.25, 0.25, 0.25], ["Cu", "2b", 0, 0, 0.5]], "relaxed_in": "r²SCAN", "starting_structure": "a calculated one from the Alexandria database"}, "ground_state": {"method": "r²SCAN", "program": "dft", "energy_above_hull_meV_per_atom": 93, "magnetic_order": "antiferromagnetic", "kind_of_order_is_decided_in_this_method": false}, "notes_on_the_results": {"notes": ["Under pressure the cell's shape doesn't follow smoothly, so the numbers that follow may be far off, and don't count as results. With 2% less and more volume (steps of 0.02 in ln V), and the shape and atoms relaxed, in the same magnetic order, the pressure changes by +3.90 and −3.17 GPa, which is a bulk modulus of 177 GPa. Each 1% of volume changes a by 0.17% and c by 0.65%. The integral of the spin density's size, which is 0.34 μB per atom, changes by +0.75% when squeezed and by +5.43% when stretched. Those make no single slope, as where the spin state changes. The squeezed side alone gives a d ln m/d ln V of −0.37 and the stretched side 2.71, and neither counts as a result.", "Its elastic constants didn't settle whether the structure is mechanically stable, and these results are for it with its symmetry kept.", "The remaining notes are on the crystal's structure and ground state.", "The magnetic order is undecided, since the lowest states are too close to rank with confidence.", "In its magnetic order, a distortion strains the crystal by up to 0.2%, which is averaged out in the structure that is given."]}, "run_times": {"this_property": ["r²SCAN relaxation in a fixed cell, 8 runs (16 atoms, 384 k-points, spin-polarised): from 52 s (1 step) to 3.8 min (4 steps) on 16 vCPUs, summing to 16 min."]}}